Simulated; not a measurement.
{"formula": "Ho2NiGe6", "space_group": "Amm2", "property": "orbital make-up of the electronic states", "method": {"name": "r²SCAN, with Löwdin's projections of the states", "program": "our DFT code", "known_error": "In our tests on 61 crystals, our DFT code and VASP agreed within 0.05 eV on a centre and 1 point on a share nine times in ten, but another choice of orbitals often changes a share by 10 to 60% of itself, and typically moves a centre by 0.1 eV, or by 0.3 for an early metal's d and 0.7 for a metal's p."}, "notes": ["Our DFT code projects the states on free atoms' orbitals, made orthogonal by Löwdin's method, and our own script averages over energy, so counts and shares are approximate.", "A shell's centre is the mean energy of the middle 80% of its filled states, over all its element's atoms, and its marks are the means around their 10% and 90% points. Its count includes its share of the bonds, so a formally empty shell has one too.", "Energies are from the Fermi level, and states are counted down to −12 eV, or −17 for Ho 5d, Ge 4s and Ge 4p. A shell may have gaps between its marks, so its centre is a mean and needn't be a level. Weight in a distant band can pull a mark far out, and the centre too.", "Densities of states are of both spins, and are converged to about 5%, except beside narrow peaks and in dips. Those at the Fermi level are averaged over about 0.1 eV, so beside a steep edge they take in its tail.", "The rest of the states lies in shells that aren't named, such as most elements' outer s, or in no orbital, as between the atoms. Most metals' empty p shells aren't projected on, so their neighbours' counts and shares take in part of that weight.", "The d shell of Ho is wide enough to take in part of the neighbours' states, so its weight in the filled states and at the Fermi level can be too high.", "The remaining notes are on the crystal's structure and ground state.", "Ho is calculated as trivalent, with its 4f electrons held in the core, so their moment and levels are left out. Its PAW file is pslibrary's, regenerated with an added f projector that was set by agreement with VASP."], "values": {"filled_shells": {"Ho 5d": {"electrons_per_atom": 2.3, "centre_eV": -2.93, "lower_mark_eV": -8.6, "upper_mark_eV": -0.6}, "Ni 3d": {"electrons_per_atom": 8.9, "centre_eV": -2.53, "lower_mark_eV": -4.1, "upper_mark_eV": -1.2}, "Ge 4s": {"electrons_per_atom": 1.4, "centre_eV": -8.76, "lower_mark_eV": -11.6, "upper_mark_eV": -4.1}, "Ge 4p": {"electrons_per_atom": 2.7, "centre_eV": -3.43, "lower_mark_eV": -8.5, "upper_mark_eV": -1.0}}, "states_at_the_fermi_level_per_eV_per_atom": 0.21, "mean_states_per_eV_per_atom_in_ranges_from_the_fermi_level": {"−1.5 to 0 eV": 0.47, "−0.3 to 0 eV": 0.23, "0 to 0.3 eV": 0.24, "0 to 1.5 eV": 0.27}, "shares_at_the_fermi_level_percent": {"Ge 4p": 48, "Ho 5d": 30, "Ni 3d": 11, "Ge 4s": 8, "the rest": 4}, "states_at_the_fermi_level_per_eV_per_atom_of_its_element": {"Ho 5d": 0.28, "Ni 3d": 0.22, "Ge 4s": 0.024, "Ge 4p": 0.15}}, "structure": {"cell": {"a": 4.024, "b": 3.956, "c": 21.283}, "sites": [["Ho", "2a", 0, 0, 0], ["Ho", "2a", 0, 0, 0.3345], ["Ni", "2b", 0.5, 0, 0.5572], ["Ge", "2a", 0, 0, 0.6135], ["Ge", "2a", 0, 0, 0.7295], ["Ge", "2b", 0.5, 0, 0.1141], ["Ge", "2b", 0.5, 0, 0.2307], ["Ge", "2b", 0.5, 0, 0.4501], ["Ge", "2b", 0.5, 0, 0.8768]], "relaxed_in": "r²SCAN", "starting_structure": "a calculated one from the Materials Project"}, "ground_state": {"method": "r²SCAN", "program": "our DFT code", "energy_above_hull_meV_per_atom": 20, "magnetic_order_without_4f_moments": "none"}, "notes_on_the_results": {"notes": ["Within 1.5 eV of the Fermi level the density of states, per eV and atom and averaged over about 0.1 eV, is highest (0.77) at the lower end of that range. Within 1.5 eV of the Fermi level it is lowest (0.19) at +0.60 eV."]}, "run_times": {"this_property": ["Our DFT code, r²SCAN single point with density of states (9 atoms, 9×9×9 k-mesh, 4,624-point k-mesh for the density of states): 95 s on 16 vCPUs (AMD EPYC)."]}}